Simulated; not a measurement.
{"subject": "A step of wet etching: the Si–O bond of Si(OSiH₃)F₂–OSiH₃, attacked in water by H₃O⁺ (hydrolysis), with 2 further water molecules", "context": "The cluster is a free molecule that stands for one site of SiO₂, with no lattice to hold it. The etchant is met in acid baths. Clusters and etchants are crossed systematically, so this needn't be a workable etch, and one step's rate isn't a film's etch rate.", "cluster_smiles": "F[Si:1](F)(O[SiH3])[O:2][SiH3]", "etchant_smiles": "[OH3+:3]", "numbered_atoms": "1 is the centre, 2 leaves it, and 3 or an atom like it attacks. Protons on N, O, S and halogens are free to move, so the names are of the starting forms.", "total_charge": 1, "method": {"search": "A learned potential (OrbMol-v2), with a correction for the solvent that we fitted to DFT, searched at random for the complexes, intermediates and saddles, with protons passing directly or by way of the other molecules. It kept only paths on which the named etchant breaks the named bond, though a water may bind the centre too, and which leave the cluster's other bonds whole. So an attack by another of the molecules, on another bond or on a capping group may be faster. Most of that search ran on a quicker network that we taught to copy the potential, which then refined the lowest. All structures are closed shells, so no path by way of radicals, or of the solid's own electrons and holes, was searched.", "structures_and_vibrations": "B3LYP-D4 in PySCF, in a C-PCM continuum of water with SMD's radii (but at least 2 Å for metals), then converged the lowest candidates, followed each saddle downhill to both its ends by relaxations in short steps, and gave the vibrations, by differences of its forces. Its basis is def2-SVP on H to F, and def2-TZVP on heavier atoms without the main groups' f functions, with diffuse functions on N, chalcogens and halogens. Every structure, vibration and energy here is from DFT or beyond. ", "energies": "Final energies are single points by PySCF, in the def2-TZVPD basis with density fitting, in SMD's continuum of water at 25 °C, with SMD18's radii for Br and I and at least 2 Å for each metal. Elements past Kr have def2's scalar-relativistic core potentials, and there is no other relativity, no spin–orbit coupling and no counterpoise correction. The second continuum is C-PCM, with 1.2 times the van der Waals radii (1.32 Å for H, and at least 2.4 Å for metals) and no surface tensions. The values in a vacuum are on the same structures. There most ions with two or more negative charges don't bind their last electrons, which only the basis holds in. CCSD(T) is a composite estimate of its basis limit in a vacuum, with ωB97M-V's solvation energy added: Hartree–Fock in quadruple zeta, MP2's correlation extrapolated from triple and quadruple zeta (both by PySCF), and Psi4's DLPNO-CCSD(T) less its local MP2 in triple zeta, with its normal cut-offs, but for a tight one on pairs and looser ones on triples. The bases are jun-cc-pV(n+d)Z for H, B to F and Al to Cl, cc-pwCVnZ for the d block, and aug-cc-pwCVnZ less its highest diffuse shell for the heavier p block, with core potentials from Cu on. The d block's outer cores and the heavier p block's d shells are correlated, and other cores are frozen. On 14 small reactions of ours, the local approximation was 0.014 eV (0.6% of their mean size) from canonical CCSD(T) on average, and at most 0.04 eV (3%), and bound every complex a little too weakly.", "charges_and_bond_orders": "Charges, Wiberg's bond orders (both in intrinsic atomic orbitals) and frontier levels are ωB97M-V's in SMD. Atoms are numbered by their lines in that point's own structure, and angles are in degrees.", "free_energies": "A free energy adds to each method's energy the zero-point and thermal terms of a rigid rotor and harmonic oscillator, with Grimme's free-rotor entropy for soft modes, at 1 mol/L. Each state is the lowest arrangement that was found for it, with no symmetry number or entropy of conformers, so values are for one bond. Changes of conformer and of hydrogen bonds, the moves of protons away from an intermediate's centre or within the reactants' and products' complexes, and a metal's uptake of water are all taken to be fast.", "barriers_and_rates": "The barrier is the largest rise in free energy along the path, from the separate reactants, their complex, or any intermediate that is reached before that rise's top. B3LYP-D4, with estimated thermal terms, judges which minima off the path are so reached. But where such a minimum seemed deep enough to raise the barrier, and its way in lay within about 30 kJ/mol of that top, ωB97M-V at 25 °C settles it for all methods. Every method's barrier is along the path that is lowest by ωB97M-V, which needn't be its own lowest. Rates are Eyring's, with no tunnelling or recrossing. The continuum is that of pure water at 25 °C at every temperature, which is a rough stand-in for a hot or concentrated bath, and its own entropy is counted in the energy. Bringing molecules together costs a gas's entropy here, so a barrier from the separate reactants probably grows too fast with temperature, by roughly 15 kJ/mol in 100 K, and these rates give no reliable activation energy."}, "known_errors": "These calculations missed their check against measurements, in every method. On 31 measured rates of molecules in water, ωB97M-V's barriers are 13 kJ/mol (17%) off on average, which is over a hundredfold in rate. It orders 49 of 53 clearly different pairs of molecules' rates rightly, but its differences are about as far off as the measured ones are large. Against 19 etch rates of Si, Ge and their compounds, each taken as one site's barrier, it's 27 kJ/mol (30%) off, and orders only 16 of 21 clear pairs rightly, so it doesn't predict selectivities. Its 22 activation energies are 30 kJ/mol (51%) too low on average. No molecule tested an oxidation, fluoride's attack on Si, or any bond of Si or Ge but Si–O, and nothing tested HfO₂, ZrO₂, a low-k film or any III–V compound but AlN. For Si–O bonds, ωB97M-V's barriers are 13 kJ/mol (19%) too high on average for four methylsiloxanes with H₃O⁺ and OH⁻, but 30 (30%) too low against six etch rates of silica. H₃O⁺ has to stay beside the bond, and one of its own few waters attacks, so its barrier is probably higher than in a bath. Water's own path also runs in such a bath, so a barrier above water's doesn't mean that this etchant slows the step. In our own tests, three new searches in place of the one, with an earlier and less thorough way of following them up, moved 102 barriers by 4 kJ/mol (6%) on average, 13 of them by over 10, and by at most 26. Converging and vibrating the structures again in a triple-zeta basis on every atom moved 21 smaller cases' barriers by 1.2 kJ/mol (1.4%) on average, and by at most 4. The forces leave out the grid's response. Adding it, on a finer grid, moved 34 structures' free energies by 0.3 kJ/mol on average (0.4% of a typical barrier), and by at most 3.", "separate_reactants": {"about": "The zero of every level is the cluster alone at 1 mol/L, and the etchant together with its waters at 1 mol/L, each in the continuum.", "cluster": {"centre": "Si2", "centre's_charge": 2.09, "centre's_neighbours": [{"atoms": "Si2–O6", "group": "O(Si), which leaves", "length_ang": 1.59, "bond_order": 0.78, "charge": -1.02, "hydrogen_bonds_accepted": 0}, {"atoms": "Si2–F1", "group": "F", "length_ang": 1.597, "bond_order": 0.64, "charge": -0.58, "hydrogen_bonds_accepted": 0, "angle_from_the_leaving_atom": 109}, {"atoms": "Si2–F3", "group": "F", "length_ang": 1.596, "bond_order": 0.64, "charge": -0.58, "hydrogen_bonds_accepted": 0, "angle_from_the_leaving_atom": 109}, {"atoms": "Si2–O4", "group": "O(Si)", "length_ang": 1.589, "bond_order": 0.78, "charge": -1.02, "hydrogen_bonds_accepted": 0, "angle_from_the_leaving_atom": 115}], "highest_filled_eV": -11.351, "lowest_empty_eV": 0.655, "imaginary_modes_counted_as_real_per_cm": ["36i"]}, "etchant_with_its_waters": {"molecules": "H₃O⁺ + 2 H₂O", "highest_filled_eV": -12.399}}, "mechanism": "associative: the centre takes a new group, and the bond breaks afterwards", "lowest_path_found": [{"point": "the reactants' complex", "molecules": "Si₃H₆O₂F₂ + H₃O⁺ + 2 H₂O", "free_energy_at_25_C_kJ_per_mol": {"ωB97M-V": 34.8, "PBE0-D3(BJ)": 34.4, "r²SCAN-D4": 33.4, "LC-ωPBE-D3(BJ)": 35.9, "CCSD(T)": 38.0, "ωB97M-V in C-PCM": 41.4}, "energy_without_thermal_terms_by_ωB97M-V_kJ_per_mol": -23.7, "centre": "Si2", "centre's_charge": 2.07, "centre's_neighbours": [{"atoms": "Si2–O6", "group": "O(Si), which leaves", "length_ang": 1.59, "bond_order": 0.78, "charge": -1.01, "hydrogen_bonds_accepted": 0}, {"atoms": "Si2–F1", "group": "F", "length_ang": 1.598, "bond_order": 0.64, "charge": -0.57, "hydrogen_bonds_accepted": 0, "angle_from_the_leaving_atom": 108}, {"atoms": "Si2–F3", "group": "F", "length_ang": 1.602, "bond_order": 0.63, "charge": -0.57, "hydrogen_bonds_accepted": 1, "angle_from_the_leaving_atom": 110}, {"atoms": "Si2–O4", "group": "O(Si)", "length_ang": 1.588, "bond_order": 0.78, "charge": -1.01, "hydrogen_bonds_accepted": 0, "angle_from_the_leaving_atom": 116}], "imaginary_modes_counted_as_real_per_cm": ["15i"]}, {"point": "saddle 1", "what": "Between the two ends of its descents, Si2–O10 forms.", "unstable_mode_per_cm": "150i", "that_mode_mostly_changes": ["Si2–O10"], "free_energy_at_25_C_kJ_per_mol": {"ωB97M-V": 76.7, "PBE0-D3(BJ)": 80.8, "r²SCAN-D4": 78.4, "LC-ωPBE-D3(BJ)": 81.5, "CCSD(T)": 83.7, "ωB97M-V in C-PCM": 90.3}, "energy_without_thermal_terms_by_ωB97M-V_kJ_per_mol": 8.1, "centre": "Si2", "centre's_charge": 2.02, "centre's_neighbours": [{"atoms": "Si2–O6", "group": "O(Si), which leaves", "length_ang": 1.64, "bond_order": 0.69, "charge": -0.99, "hydrogen_bonds_accepted": 1}, {"atoms": "Si2–F1", "group": "F", "length_ang": 1.599, "bond_order": 0.65, "charge": -0.57, "hydrogen_bonds_accepted": 0, "angle_from_the_leaving_atom": 116}, {"atoms": "Si2–F3", "group": "F", "length_ang": 1.635, "bond_order": 0.59, "charge": -0.6, "hydrogen_bonds_accepted": 0, "angle_from_the_leaving_atom": 100}, {"atoms": "Si2–O4", "group": "O(Si)", "length_ang": 1.599, "bond_order": 0.77, "charge": -1.01, "hydrogen_bonds_accepted": 0, "angle_from_the_leaving_atom": 117}, {"atoms": "Si2–O10", "group": "OH₂", "length_ang": 2.314, "bond_order": 0.2, "charge": -0.73, "hydrogen_bonds_accepted": 0, "angle_from_the_leaving_atom": 83}]}, {"point": "intermediate 1", "what": "an adduct", "molecules": "Si₃H₈O₃F₂ + H₃O⁺ + H₂O", "free_energy_at_25_C_kJ_per_mol": {"ωB97M-V": 72.3, "PBE0-D3(BJ)": 76.9, "r²SCAN-D4": 72.6, "LC-ωPBE-D3(BJ)": 75.7, "CCSD(T)": 79.7, "ωB97M-V in C-PCM": 88.9}, "energy_without_thermal_terms_by_ωB97M-V_kJ_per_mol": -4.1, "centre": "Si2", "centre's_charge": 1.99, "centre's_neighbours": [{"atoms": "Si2–O6", "group": "O(Si), which leaves", "length_ang": 1.667, "bond_order": 0.66, "charge": -0.99, "hydrogen_bonds_accepted": 1}, {"atoms": "Si2–F1", "group": "F", "length_ang": 1.676, "bond_order": 0.54, "charge": -0.61, "hydrogen_bonds_accepted": 0, "angle_from_the_leaving_atom": 94}, {"atoms": "Si2–F3", "group": "F", "length_ang": 1.62, "bond_order": 0.62, "charge": -0.58, "hydrogen_bonds_accepted": 0, "angle_from_the_leaving_atom": 116}, {"atoms": "Si2–O4", "group": "O(Si)", "length_ang": 1.627, "bond_order": 0.73, "charge": -1.02, "hydrogen_bonds_accepted": 0, "angle_from_the_leaving_atom": 119}, {"atoms": "Si2–O10", "group": "OH₂", "length_ang": 1.926, "bond_order": 0.38, "charge": -0.68, "hydrogen_bonds_accepted": 0, "angle_from_the_leaving_atom": 89}]}, {"point": "saddle 2", "what": "Between the two ends of its descents, H20 moves from O10 to O4.", "unstable_mode_per_cm": "318i", "that_mode_mostly_changes": ["O4–H20", "O10–H20"], "free_energy_at_25_C_kJ_per_mol": {"ωB97M-V": 76.7, "PBE0-D3(BJ)": 77.5, "r²SCAN-D4": 72.2, "LC-ωPBE-D3(BJ)": 76.0, "CCSD(T)": 83.6, "ωB97M-V in C-PCM": 82.3}, "energy_without_thermal_terms_by_ωB97M-V_kJ_per_mol": 23.0, "centre": "Si2", "centre's_charge": 2.0, "centre's_neighbours": [{"atoms": "Si2–O6", "group": "O(Si), which leaves", "length_ang": 1.613, "bond_order": 0.73, "charge": -1.02, "hydrogen_bonds_accepted": 0}, {"atoms": "Si2–F1", "group": "F", "length_ang": 1.624, "bond_order": 0.6, "charge": -0.58, "hydrogen_bonds_accepted": 0, "angle_from_the_leaving_atom": 126}, {"atoms": "Si2–F3", "group": "F", "length_ang": 1.617, "bond_order": 0.62, "charge": -0.58, "hydrogen_bonds_accepted": 0, "angle_from_the_leaving_atom": 117}, {"atoms": "Si2–O4", "group": "O(Si)", "length_ang": 1.765, "bond_order": 0.53, "charge": -0.91, "hydrogen_bonds_accepted": 1, "angle_from_the_leaving_atom": 93}, {"atoms": "Si2–O9", "group": "OH₂", "length_ang": 1.876, "bond_order": 0.43, "charge": -0.69, "hydrogen_bonds_accepted": 0, "angle_from_the_leaving_atom": 90}], "other_changing_bonds": [{"atoms": "O4–H20", "length_ang": 1.251, "bond_order": 0.37}, {"atoms": "O10–H20", "length_ang": 1.168, "bond_order": 0.45}], "other_imaginary_modes_counted_as_real_per_cm": ["24i"]}, {"point": "intermediate 2", "what": "an adduct", "molecules": "Si₃H₉O₃F₂⁺ + 2 H₂O", "free_energy_at_25_C_kJ_per_mol": {"ωB97M-V": 76.5, "PBE0-D3(BJ)": 78.3, "r²SCAN-D4": 75.8, "LC-ωPBE-D3(BJ)": 75.8, "CCSD(T)": 82.1, "ωB97M-V in C-PCM": 77.1}, "energy_without_thermal_terms_by_ωB97M-V_kJ_per_mol": 14.5, "note": "It's the same molecule as intermediate 3, but for its conformer and any protons away from the centre, with a like group named as the one that leaves. So no saddle need be crossed between them.", "centre": "Si2", "centre's_charge": 2.01, "centre's_neighbours": [{"atoms": "Si2–O6", "group": "O(Si), which leaves", "length_ang": 1.617, "bond_order": 0.72, "charge": -1.02, "hydrogen_bonds_accepted": 0}, {"atoms": "Si2–F1", "group": "F", "length_ang": 1.612, "bond_order": 0.62, "charge": -0.58, "hydrogen_bonds_accepted": 0, "angle_from_the_leaving_atom": 125}, {"atoms": "Si2–F3", "group": "F", "length_ang": 1.611, "bond_order": 0.63, "charge": -0.58, "hydrogen_bonds_accepted": 0, "angle_from_the_leaving_atom": 120}, {"atoms": "Si2–O4", "group": "OH(Si)", "length_ang": 1.81, "bond_order": 0.47, "charge": -0.84, "hydrogen_bonds_accepted": 0, "angle_from_the_leaving_atom": 90}, {"atoms": "Si2–O9", "group": "OH₂", "length_ang": 1.839, "bond_order": 0.46, "charge": -0.7, "hydrogen_bonds_accepted": 0, "angle_from_the_leaving_atom": 92}]}, {"point": "intermediate 3", "what": "an adduct", "molecules": "Si₃H₉O₃F₂⁺ + 2 H₂O", "free_energy_at_25_C_kJ_per_mol": {"ωB97M-V": 80.6, "PBE0-D3(BJ)": 82.9, "r²SCAN-D4": 79.5, "LC-ωPBE-D3(BJ)": 79.4, "CCSD(T)": 88.0, "ωB97M-V in C-PCM": 81.8}, "energy_without_thermal_terms_by_ωB97M-V_kJ_per_mol": 20.0, "note": "It's the same molecule as intermediate 2, but for its conformer and any protons away from the centre, with a like group named as the one that leaves. So no saddle need be crossed between them.", "centre": "Si2", "centre's_charge": 2.02, "centre's_neighbours": [{"atoms": "Si2–O6", "group": "OH(Si), which leaves", "length_ang": 1.929, "bond_order": 0.36, "charge": -0.81, "hydrogen_bonds_accepted": 0}, {"atoms": "Si2–F1", "group": "F", "length_ang": 1.612, "bond_order": 0.63, "charge": -0.58, "hydrogen_bonds_accepted": 0, "angle_from_the_leaving_atom": 86}, {"atoms": "Si2–F3", "group": "F", "length_ang": 1.651, "bond_order": 0.57, "charge": -0.61, "hydrogen_bonds_accepted": 0, "angle_from_the_leaving_atom": 178}, {"atoms": "Si2–O4", "group": "O(Si)", "length_ang": 1.625, "bond_order": 0.71, "charge": -1.01, "hydrogen_bonds_accepted": 0, "angle_from_the_leaving_atom": 84}, {"atoms": "Si2–O9", "group": "OH₂", "length_ang": 1.685, "bond_order": 0.62, "charge": -0.75, "hydrogen_bonds_accepted": 0, "angle_from_the_leaving_atom": 86}]}, {"point": "saddle 3", "what": "Between the two ends of its descents, Si2–O6 breaks and H20 moves from O9 to O10.", "unstable_mode_per_cm": "149i", "that_mode_mostly_changes": ["Si2–O6"], "free_energy_at_25_C_kJ_per_mol": {"ωB97M-V": 83.7, "PBE0-D3(BJ)": 88.2, "r²SCAN-D4": 83.6, "LC-ωPBE-D3(BJ)": 86.3, "CCSD(T)": 91.8, "ωB97M-V in C-PCM": 89.7}, "energy_without_thermal_terms_by_ωB97M-V_kJ_per_mol": 26.3, "centre": "Si2", "centre's_charge": 2.03, "centre's_neighbours": [{"atoms": "Si2–O6", "group": "OH(Si), which leaves", "length_ang": 2.255, "bond_order": 0.21, "charge": -0.84, "hydrogen_bonds_accepted": 0}, {"atoms": "Si2–F1", "group": "F", "length_ang": 1.602, "bond_order": 0.64, "charge": -0.57, "hydrogen_bonds_accepted": 0, "angle_from_the_leaving_atom": 80}, {"atoms": "Si2–F3", "group": "F", "length_ang": 1.631, "bond_order": 0.59, "charge": -0.6, "hydrogen_bonds_accepted": 0, "angle_from_the_leaving_atom": 178}, {"atoms": "Si2–O4", "group": "O(Si)", "length_ang": 1.612, "bond_order": 0.73, "charge": -1.01, "hydrogen_bonds_accepted": 0, "angle_from_the_leaving_atom": 80}, {"atoms": "Si2–O9", "group": "OH", "length_ang": 1.636, "bond_order": 0.72, "charge": -0.83, "hydrogen_bonds_accepted": 1, "angle_from_the_leaving_atom": 83}], "other_changing_bonds": [{"atoms": "O9–H20", "length_ang": 1.361, "bond_order": 0.27}, {"atoms": "O10–H20", "length_ang": 1.091, "bond_order": 0.54}]}, {"point": "the products' complex", "molecules": "Si₂H₄O₂F₂ + SiH₄O + H₃O⁺ + H₂O", "energy_without_thermal_terms_by_ωB97M-V_kJ_per_mol": -8.9, "centre": "Si2", "centre's_charge": 2.09, "centre's_neighbours": [{"atoms": "Si2–O6", "group": "OH(Si), which leaves", "length_ang": 4.141, "bond_order": 0, "charge": -0.85, "hydrogen_bonds_accepted": 1}, {"atoms": "Si2–F1", "group": "F", "length_ang": 1.592, "bond_order": 0.65, "charge": -0.57, "hydrogen_bonds_accepted": 0}, {"atoms": "Si2–F3", "group": "F", "length_ang": 1.594, "bond_order": 0.65, "charge": -0.57, "hydrogen_bonds_accepted": 0}, {"atoms": "Si2–O4", "group": "O(Si)", "length_ang": 1.583, "bond_order": 0.79, "charge": -1.01, "hydrogen_bonds_accepted": 0}, {"atoms": "Si2–O9", "group": "OH", "length_ang": 1.62, "bond_order": 0.75, "charge": -0.87, "hydrogen_bonds_accepted": 1}]}], "barrier": {"range_over_the_methods_kJ_per_mol": 8.2, "that_range_as_percent_of_ωB97M-V's_barrier": 10, "by_ωB97M-V_it_runs": "from the separate reactants to saddle 3", "its_parts_by_ωB97M-V_kJ_per_mol": {"energy_in_a_vacuum": 23.4, "the_continuum": 2.9, "zero_point_energy": 4.2, "thermal_enthalpy": -1.0, "minus_T_times_entropy": 54.2}, "the_same_rise_by_the_structures'_B3LYP-D4_kJ_per_mol": 91.1}, "rates": [{"celsius": 25, "barrier_by_ωB97M-V_kJ_per_mol": 83.7, "log10_of_the_rate_per_second_with_1_mol_per_L_of_etchant": {"ωB97M-V": -1.9, "PBE0-D3(BJ)": -2.7, "r²SCAN-D4": -1.8, "LC-ωPBE-D3(BJ)": -2.3, "CCSD(T)": -3.3, "ωB97M-V in C-PCM": -3.0}, "log10_of_the_dilute_rate_constant_from_the_separate_reactants_by_ωB97M-V_L_per_mol_s": -1.9}, {"celsius": 80, "barrier_by_ωB97M-V_kJ_per_mol": 93.6, "log10_of_the_rate_per_second_with_1_mol_per_L_of_etchant": {"ωB97M-V": -1.0, "PBE0-D3(BJ)": -1.6, "r²SCAN-D4": -0.9, "LC-ωPBE-D3(BJ)": -1.3, "CCSD(T)": -2.2, "ωB97M-V in C-PCM": -2.1}}, {"celsius": 160, "barrier_by_ωB97M-V_kJ_per_mol": 107.6, "log10_of_the_rate_per_second_with_1_mol_per_L_of_etchant": {"ωB97M-V": 0.0, "PBE0-D3(BJ)": -0.6, "r²SCAN-D4": 0.0, "LC-ωPBE-D3(BJ)": -0.3, "CCSD(T)": -1.0, "ωB97M-V in C-PCM": -1.0}}], "another_path": {"mechanism": "associative: the centre takes a new group, and the bond breaks afterwards", "points": ["the reactants' complex", "saddle 1", "intermediate 1", {"point": "saddle 4", "what": "Between the two ends of its descents, H18 moves from O9 to O4 and H19 moves from O8 to O10.", "unstable_mode_per_cm": "241i", "that_mode_mostly_changes": ["O9–H18", "O4–H18"], "free_energy_at_25_C_kJ_per_mol": {"ωB97M-V": 84.1, "PBE0-D3(BJ)": 84.1, "r²SCAN-D4": 77.2, "LC-ωPBE-D3(BJ)": 83.2, "CCSD(T)": 92.5, "ωB97M-V in C-PCM": 94.2}, "energy_without_thermal_terms_by_ωB97M-V_kJ_per_mol": 22.2, "centre": "Si2", "centre's_charge": 2.0, "centre's_neighbours": [{"atoms": "Si2–O6", "group": "O(Si), which leaves", "length_ang": 1.626, "bond_order": 0.73, "charge": -1.02, "hydrogen_bonds_accepted": 0}, {"atoms": "Si2–F1", "group": "F", "length_ang": 1.627, "bond_order": 0.61, "charge": -0.57, "hydrogen_bonds_accepted": 0, "angle_from_the_leaving_atom": 121}, {"atoms": "Si2–F3", "group": "F", "length_ang": 1.67, "bond_order": 0.55, "charge": -0.61, "hydrogen_bonds_accepted": 0, "angle_from_the_leaving_atom": 96}, {"atoms": "Si2–O4", "group": "OH(Si)", "length_ang": 1.8, "bond_order": 0.47, "charge": -0.89, "hydrogen_bonds_accepted": 0, "angle_from_the_leaving_atom": 91}, {"atoms": "Si2–O8", "group": "OH₂", "length_ang": 1.739, "bond_order": 0.55, "charge": -0.7, "hydrogen_bonds_accepted": 0, "angle_from_the_leaving_atom": 119}], "other_changing_bonds": [{"atoms": "O4–H18", "length_ang": 1.149, "bond_order": 0.47}, {"atoms": "O8–H19", "length_ang": 1.074, "bond_order": 0.56}, {"atoms": "O9–H18", "length_ang": 1.276, "bond_order": 0.35}, {"atoms": "O10–H19", "length_ang": 1.403, "bond_order": 0.26}]}, {"point": "intermediate 4", "what": "an adduct", "molecules": "Si₃H₈O₃F₂ + H₃O⁺ + H₂O", "free_energy_at_25_C_kJ_per_mol": {"ωB97M-V": 74.8, "PBE0-D3(BJ)": 77.9, "r²SCAN-D4": 75.4, "LC-ωPBE-D3(BJ)": 76.3, "CCSD(T)": 82.5, "ωB97M-V in C-PCM": 86.4}, "energy_without_thermal_terms_by_ωB97M-V_kJ_per_mol": -1.7, "note": "It's the same molecule as intermediate 5, but for its conformer and any protons away from the centre, with a like group named as the one that leaves. So no saddle need be crossed between them.", "centre": "Si2", "centre's_charge": 2.0, "centre's_neighbours": [{"atoms": "Si2–O6", "group": "O(Si), which leaves", "length_ang": 1.636, "bond_order": 0.69, "charge": -1.01, "hydrogen_bonds_accepted": 0}, {"atoms": "Si2–F1", "group": "F", "length_ang": 1.62, "bond_order": 0.62, "charge": -0.58, "hydrogen_bonds_accepted": 0, "angle_from_the_leaving_atom": 120}, {"atoms": "Si2–F3", "group": "F", "length_ang": 1.669, "bond_order": 0.55, "charge": -0.62, "hydrogen_bonds_accepted": 0, "angle_from_the_leaving_atom": 96}, {"atoms": "Si2–O4", "group": "OH(Si)", "length_ang": 1.902, "bond_order": 0.38, "charge": -0.82, "hydrogen_bonds_accepted": 0, "angle_from_the_leaving_atom": 84}, {"atoms": "Si2–O9", "group": "OH", "length_ang": 1.67, "bond_order": 0.68, "charge": -0.84, "hydrogen_bonds_accepted": 1, "angle_from_the_leaving_atom": 122}]}, {"point": "intermediate 5", "what": "an adduct", "molecules": "Si₃H₈O₃F₂ + H₃O⁺ + H₂O", "free_energy_at_25_C_kJ_per_mol": {"ωB97M-V": 71.3, "PBE0-D3(BJ)": 74.6, "r²SCAN-D4": 72.1, "LC-ωPBE-D3(BJ)": 72.9, "CCSD(T)": 79.0, "ωB97M-V in C-PCM": 83.0}, "energy_without_thermal_terms_by_ωB97M-V_kJ_per_mol": -1.9, "note": "It's the same molecule as intermediate 4, but for its conformer and any protons away from the centre, with a like group named as the one that leaves. So no saddle need be crossed between them.", "centre": "Si2", "centre's_charge": 2.0, "centre's_neighbours": [{"atoms": "Si2–O6", "group": "OH(Si), which leaves", "length_ang": 1.9, "bond_order": 0.38, "charge": -0.82, "hydrogen_bonds_accepted": 0}, {"atoms": "Si2–F1", "group": "F", "length_ang": 1.67, "bond_order": 0.55, "charge": -0.62, "hydrogen_bonds_accepted": 0, "angle_from_the_leaving_atom": 180}, {"atoms": "Si2–F3", "group": "F", "length_ang": 1.62, "bond_order": 0.62, "charge": -0.58, "hydrogen_bonds_accepted": 0, "angle_from_the_leaving_atom": 87}, {"atoms": "Si2–O4", "group": "O(Si)", "length_ang": 1.636, "bond_order": 0.69, "charge": -1.01, "hydrogen_bonds_accepted": 0, "angle_from_the_leaving_atom": 85}, {"atoms": "Si2–O10", "group": "OH", "length_ang": 1.671, "bond_order": 0.68, "charge": -0.84, "hydrogen_bonds_accepted": 1, "angle_from_the_leaving_atom": 87}]}, {"point": "saddle 5", "what": "Between the two ends of its descents, Si2–O6 breaks.", "unstable_mode_per_cm": "141i", "that_mode_mostly_changes": ["Si2–O6"], "free_energy_at_25_C_kJ_per_mol": {"ωB97M-V": 78.0, "PBE0-D3(BJ)": 82.0, "r²SCAN-D4": 79.4, "LC-ωPBE-D3(BJ)": 82.6, "CCSD(T)": 86.0, "ωB97M-V in C-PCM": 91.1}, "energy_without_thermal_terms_by_ωB97M-V_kJ_per_mol": 5.0, "centre": "Si2", "centre's_charge": 2.02, "centre's_neighbours": [{"atoms": "Si2–O6", "group": "OH(Si), which leaves", "length_ang": 2.215, "bond_order": 0.23, "charge": -0.85, "hydrogen_bonds_accepted": 0}, {"atoms": "Si2–F1", "group": "F", "length_ang": 1.61, "bond_order": 0.62, "charge": -0.57, "hydrogen_bonds_accepted": 0, "angle_from_the_leaving_atom": 79}, {"atoms": "Si2–F3", "group": "F", "length_ang": 1.635, "bond_order": 0.59, "charge": -0.6, "hydrogen_bonds_accepted": 0, "angle_from_the_leaving_atom": 174}, {"atoms": "Si2–O4", "group": "O(Si)", "length_ang": 1.605, "bond_order": 0.76, "charge": -1.01, "hydrogen_bonds_accepted": 0, "angle_from_the_leaving_atom": 85}, {"atoms": "Si2–O9", "group": "OH", "length_ang": 1.652, "bond_order": 0.7, "charge": -0.84, "hydrogen_bonds_accepted": 1, "angle_from_the_leaving_atom": 82}]}, "the products' complex"], "barrier_at_25_C_kJ_per_mol": {"ωB97M-V": 84.1, "PBE0-D3(BJ)": 84.1, "r²SCAN-D4": 79.4, "LC-ωPBE-D3(BJ)": 83.2, "CCSD(T)": 92.5, "ωB97M-V in C-PCM": 94.2}}, "net_reaction": {"about": "That bond's reaction with the neutral reagent, between separate molecules in the continuum with no explicit water, each at 1 mol/L but for water, which is pure. Against eight measured equilibria, ωB97M-V's net reactions are 28 kJ/mol (109%) too favourable for the four in which HF replaces a borate's OH, and 6 (47%) off on average for the rest.", "smiles": "F[Si](F)(O[SiH3])O[SiH3] + O >> O[SiH3] + O[Si](F)(F)O[SiH3]", "free_energy_at_25_C_kJ_per_mol": {"ωB97M-V": 6.5, "PBE0-D3(BJ)": 7.6, "r²SCAN-D4": 5.5, "LC-ωPBE-D3(BJ)": 9.4, "CCSD(T)": 9.1, "ωB97M-V in C-PCM": 7.0}, "energy_without_thermal_terms_by_ωB97M-V_kJ_per_mol": 17.1}, "other_saddles_or_held_points": {"about": "These are the structures' own B3LYP-D4 energies, with no thermal terms, above the reactants' complex. None is on the paths above.", "list": [{"between": ["intermediate 5", "intermediate 1"], "is_a_saddle": true, "energy_kJ_per_mol": 49.2, "changing_bonds_ang": ["O–H 1.18", "O–H 1.42", "O–H 1.07", "O–H 1.24"]}]}, "starts_in_the_search": 11081, "series": ["Si–OSiH₃, with F or OSiH₃ on the centre, in which what changes is the number of OSiH₃ groups on the centre", "Si(OSiH₃)–OSiH₃, with OH or F on the centre, in which what changes is the number of F groups on the centre", "Si(OSiH₃)F₂–OSiH₃ with each etchant"], "structures_ang": {"the separate cluster": ["F 0.261 2.665 0.626", "Si -0.542 1.388 0.104", "F -1.991 1.951 -0.260", "O 0.155 0.840 -1.214", "Si 0.895 -0.224 -2.245", "O -0.681 0.331 1.283", "Si -0.407 -1.057 2.145", "H 0.279 -0.064 -3.579", "H 0.693 -1.600 -1.737", "H 2.336 0.105 -2.293", "H 0.588 -1.880 1.422", "H 0.105 -0.674 3.479", "H -1.691 -1.781 2.269"], "the reactants' complex": ["F 0.371 3.084 1.290", "Si 0.373 1.535 0.899", "F -1.027 1.009 1.474", "O 1.583 0.841 1.659", "Si 2.657 -0.372 2.006", "O 0.379 1.423 -0.687", "Si 0.939 0.856 -2.140", "O -3.243 0.716 -0.378", "O 0.042 -1.612 0.285", "O -2.109 -1.424 -1.059", "H 3.177 -0.942 0.745", "H 3.755 0.237 2.788", "H 1.971 -1.410 2.805", "H 1.298 2.024 -2.972", "H 2.123 0.001 -1.903", "H -0.143 0.079 -2.781", "H -4.171 0.584 -0.124", "H -2.794 1.028 0.427", "H -1.878 -1.359 -2.003", "H -0.163 -2.052 1.126", "H 0.676 -2.200 -0.157", "H -2.592 -0.535 -0.781", "H -1.224 -1.511 -0.521"], "saddle 1": ["F 1.219 1.727 -2.141", "Si 0.565 0.428 -1.475", "F 0.350 -0.412 -2.860", "O 1.496 -0.553 -0.623", "Si 1.979 -2.082 -0.215", "O -0.997 0.579 -0.998", "Si -2.418 0.964 -1.820", "O -1.420 -0.470 1.440", "O 0.627 0.205 2.705", "O 0.970 1.774 0.364", "H 2.114 -2.130 1.258", "H 3.283 -2.354 -0.859", "H 0.963 -3.059 -0.669", "H -2.102 1.999 -2.828", "H -2.948 -0.255 -2.466", "H -3.355 1.471 -0.797", "H -1.492 -1.438 1.342", "H -1.272 -0.079 0.529", "H -0.571 -0.248 2.024", "H 0.457 0.604 3.575", "H 1.283 -0.499 2.852", "H 0.904 1.299 1.218", "H 0.364 2.528 0.443"], "intermediate 1": ["F 0.234 1.046 -2.437", "Si -0.652 0.699 -1.058", "F -1.813 1.747 -1.479", "O -0.752 -0.903 -1.323", "Si -0.063 -2.055 -2.292", "O 0.516 1.280 -0.020", "Si 1.814 2.295 -0.377", "O -0.997 -1.680 2.041", "O 0.872 0.027 2.269", "O -1.796 0.354 0.453", "H -0.499 -3.370 -1.772", "H -0.524 -1.887 -3.690", "H 1.414 -1.951 -2.232", "H 1.321 3.486 -1.101", "H 2.829 1.571 -1.170", "H 2.368 2.675 0.940", "H -0.745 -2.518 1.617", "H 0.711 0.560 1.421", "H -1.520 -1.916 2.826", "H 0.725 0.618 3.032", "H 0.159 -0.720 2.287", "H -1.606 -0.448 1.011", "H -1.997 1.091 1.054"], "saddle 2": ["F -1.201 1.299 -1.526", "Si -0.110 0.608 -0.541", "F 1.188 1.493 -0.155", "O -1.014 1.173 0.866", "Si -2.194 2.377 0.963", "O -0.115 -0.929 -0.048", "Si -0.178 -2.553 -0.330", "O 3.089 -0.909 -1.986", "O 0.747 0.097 -2.129", "O -0.462 0.098 2.961", "H -3.440 1.908 0.322", "H -2.401 2.596 2.410", "H -1.693 3.602 0.307", "H -0.469 -3.213 0.961", "H -1.251 -2.843 -1.310", "H 1.126 -3.019 -0.856", "H 3.640 -0.460 -1.324", "H 1.694 -0.301 -2.069", "H 3.042 -1.833 -1.689", "H -0.712 0.603 1.938", "H 0.737 0.729 -2.869", "H 0.437 0.351 3.244", "H -0.459 -0.872 2.859"], "intermediate 2": ["F -0.824 1.435 -1.398", "Si 0.049 0.484 -0.433", "F 1.386 1.150 0.171", "O -0.910 1.058 0.990", "Si -1.696 0.076 2.152", "O -0.321 -1.044 -0.057", "Si -0.479 -2.615 -0.576", "O 3.145 -1.304 -1.700", "O 0.969 -0.055 -1.932", "O -1.095 3.514 1.299", "H -0.693 -0.774 2.817", "H -2.279 1.057 3.088", "H -2.744 -0.716 1.483", "H -1.130 -3.357 0.523", "H -1.314 -2.644 -1.796", "H 0.863 -3.174 -0.857", "H 3.743 -0.893 -1.053", "H 1.875 -0.562 -1.828", "H 2.981 -2.201 -1.362", "H -0.979 2.116 1.117", "H 1.060 0.580 -2.664", "H -1.366 3.954 0.476", "H -0.242 3.915 1.540"], "intermediate 3": ["F 2.155 -0.176 -1.517", "Si 0.692 0.132 -0.913", "F 0.006 0.379 -2.394", "O 0.330 1.581 -0.272", "Si -0.464 2.987 -0.668", "O 1.481 -0.215 0.813", "Si 1.321 0.793 2.205", "O -0.597 -2.493 1.494", "O -0.280 -1.210 -0.608", "O -1.997 -2.118 -2.156", "H -1.868 2.681 -1.022", "H -0.408 3.847 0.534", "H 0.222 3.639 -1.806", "H -0.115 0.967 2.474", "H 1.982 0.000 3.261", "H 2.025 2.064 1.966", "H 0.235 -2.746 1.930", "H 2.051 -1.002 0.895", "H -1.086 -1.976 2.156", "H -1.000 -1.563 -1.306", "H -0.368 -1.731 0.312", "H -2.690 -1.466 -2.355", "H -1.628 -2.371 -3.020"], "saddle 3": ["F 2.107 -0.153 -1.572", "Si 0.599 0.134 -1.112", "F -0.035 0.373 -2.596", "O 0.313 1.553 -0.404", "Si -0.401 3.040 -0.598", "O 1.548 -0.224 0.902", "Si 1.329 0.789 2.232", "O -0.563 -2.449 1.508", "O -0.295 -1.178 -0.716", "O -2.005 -2.255 -2.103", "H -1.794 2.861 -1.066", "H -0.379 3.698 0.726", "H 0.373 3.828 -1.582", "H -0.119 0.970 2.453", "H 1.951 0.103 3.387", "H 1.990 2.086 1.986", "H 0.261 -2.675 1.968", "H 2.096 -1.019 1.006", "H -1.079 -1.943 2.157", "H -1.237 -1.754 -1.512", "H -0.314 -1.619 0.201", "H -2.720 -1.621 -2.309", "H -1.625 -2.545 -2.955"], "the products' complex": ["F 3.233 0.783 -0.834", "Si 1.937 1.338 -0.094", "F 2.449 2.604 0.728", "O 1.330 0.232 0.861", "Si 0.550 -0.370 2.200", "O -0.670 -1.832 -0.640", "Si 0.750 -2.462 -1.273", "O -3.036 1.446 0.657", "O 0.815 1.786 -1.173", "O -1.555 0.542 -1.192", "H -0.890 -0.059 2.095", "H 1.131 0.278 3.397", "H 0.779 -1.828 2.232", "H 0.440 -3.584 -2.188", "H 1.638 -2.927 -0.185", "H 1.356 -1.332 -2.006", "H -2.604 1.361 1.524", "H -2.144 0.919 -0.424", "H -3.211 2.397 0.552", "H -0.716 1.080 -1.235", "H 0.987 2.448 -1.864", "H -1.271 -0.405 -0.958", "H -1.297 -2.414 -0.180"], "saddle 4": ["F 2.059 -1.582 0.157", "Si 0.886 -0.756 -0.611", "F 1.654 -0.965 -2.078", "O 0.218 -0.339 1.008", "Si 0.893 -0.618 2.543", "O -0.509 -1.469 -1.046", "Si -1.200 -2.160 -2.384", "O 1.062 0.958 -0.849", "O -1.863 0.898 1.003", "O 0.051 2.816 0.437", "H -0.037 0.051 3.475", "H 2.235 -0.005 2.593", "H 0.949 -2.070 2.798", "H -1.243 -1.181 -3.495", "H -0.429 -3.357 -2.795", "H -2.575 -2.551 -2.001", "H 1.425 1.281 -1.694", "H -0.802 0.189 0.994", "H 0.653 1.764 -0.269", "H -2.461 0.633 0.284", "H -1.517 1.789 0.769", "H 0.011 3.635 -0.087", "H 0.541 3.040 1.248"], "intermediate 4": ["F -1.355 -1.873 -0.448", "Si 0.143 -1.255 -0.445", "F 0.845 -2.728 -0.796", "O -0.668 0.420 -0.052", "Si -0.315 1.885 -0.862", "O 0.716 -0.488 -1.771", "Si 1.635 -0.805 -3.114", "O -2.167 0.602 2.116", "O 0.895 -1.130 1.042", "O 0.182 0.158 3.095", "H 1.135 2.137 -0.800", "H -0.827 1.835 -2.242", "H -1.057 2.888 -0.067", "H 2.981 -1.274 -2.712", "H 0.968 -1.832 -3.949", "H 1.739 0.468 -3.859", "H -2.828 -0.092 2.279", "H -2.622 1.449 2.258", "H -1.315 0.471 0.717", "H 1.462 -1.882 1.281", "H 0.538 -0.344 2.257", "H -0.777 0.408 2.865", "H 0.694 0.982 3.206"], "intermediate 5": ["F -1.494 -1.167 2.281", "Si -0.562 -0.337 1.171", "F -0.538 1.009 2.074", "O 0.700 -1.377 1.220", "Si 1.102 -2.823 1.928", "O 0.503 0.616 -0.080", "Si 2.003 0.073 -0.700", "O -0.469 2.838 -1.128", "O -2.087 1.046 -2.053", "O -1.727 -0.415 -0.023", "H 0.126 -3.865 1.537", "H 2.449 -3.172 1.428", "H 1.125 -2.676 3.401", "H 3.003 0.016 0.380", "H 1.815 -1.224 -1.373", "H 2.353 1.126 -1.679", "H 0.171 1.507 -0.411", "H 0.135 3.330 -1.709", "H -0.868 3.493 -0.530", "H -1.498 1.846 -1.836", "H -1.750 0.631 -2.869", "H -2.551 -0.862 0.232", "H -1.943 0.388 -1.261"], "saddle 5": ["F -0.068 -0.407 2.760", "Si 0.401 0.749 1.742", "F 0.909 1.799 2.887", "O -0.746 1.627 1.042", "Si -2.142 1.650 0.150", "O -0.227 -0.845 0.337", "Si -0.781 -2.373 0.784", "O 2.432 0.304 -1.515", "O 1.850 0.528 0.981", "O 0.160 -0.479 -2.324", "H -2.759 2.978 0.357", "H -3.054 0.582 0.615", "H -1.818 1.459 -1.281", "H -1.060 -3.100 -0.475", "H 0.264 -3.069 1.563", "H -2.015 -2.221 1.582", "H 2.694 1.179 -1.858", "H 2.219 0.400 -0.519", "H 1.550 0.023 -1.968", "H 2.596 1.001 1.392", "H -0.096 -0.701 -0.636", "H -0.438 0.177 -2.722", "H 0.129 -1.263 -2.898"]}, "run_times": ["search by a learned potential (OrbMol-v2) plus a model of solvation, 3 runs (10 to 23 atoms): 125 to 1,113 s each on 16 vCPUs (AMD EPYC).", "convergence of saddles, with the descents to their ends, by B3LYP-D4 in C-PCM water, in PySCF, 9 runs (23 atoms): 186 to 959 s each on 8 vCPUs (AMD EPYC, Intel Xeon).", "relaxation of the lowest candidates by B3LYP-D4 in C-PCM water, in PySCF, 8 runs (23 atoms): 46 to 448 s each on 8 vCPUs (AMD EPYC, Intel Xeon).", "vibrations by B3LYP-D4 in C-PCM water, in PySCF, 13 runs (13 to 23 atoms): 110 to 788 s each on 16 vCPUs (AMD EPYC, Intel Xeon).", "def2-TZVPD single points in PySCF, in four functionals in SMD water, and in ωB97M-V also in C-PCM and a vacuum, 18 runs (3 to 23 atoms): 18 to 888 s each on 4 vCPUs (AMD EPYC, Intel Xeon).", "relaxation of the lowest candidates by B3LYP-D4 in C-PCM water, in PySCF, 5 runs (3 to 13 atoms): 17 to 294 s each on 4 vCPUs (AMD EPYC, Intel Xeon).", "vibrations by B3LYP-D4 in C-PCM water, in PySCF, 4 runs (3 to 10 atoms): 7 to 150 s each on 4 vCPUs (AMD EPYC, Intel Xeon).", "search by a learned potential (OrbMol-v2) plus a model of solvation, 3 runs (3 to 10 atoms): 10 to 237 s each on 4 vCPUs (AMD EPYC, Intel Xeon)."]}